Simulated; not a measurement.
{"formula": "In6WO12", "space_group": "R-3", "property": "point defect", "of": {"defect": "interstitial H"}, "method": {"name": "DD-RSH-CAM supercell at one k-point, with the atoms relaxed from where r²SCAN left them after a search in PBEsol, and corrected for its size, with r²SCAN's changes of energy in a larger supercell of 152 atoms", "program": "VASP 6.6.1, with our DFT code for the band gap and the permittivities, and pydefect 0.10.1 for the correction", "known_error": "This sort of defect wasn't checked systematically, but donors' levels deeper than 0.1 eV were 0.4 eV from measured ones on average, and anion vacancies' 0.2 eV; those tests had no larger supercell and no relaxation in the hybrid."}, "notes": ["Charges from +1 to −1 were calculated, in a supercell of 76 atoms whose images lie 9.5 Å apart. There, at one mean-value k-point, away from Γ, VASP relaxed 23 defect structures with PBEsol, and then, with r²SCAN, the best at each charge that the defect held. A relaxation stops, often at its first step in the second functional, once it is predicted to gain under 4 meV more in the first or 8 meV in the second, and that gain is counted. One that runs out of steps may have up to 50 meV left. The size correction (after Kumagai and Oba) uses a static permittivity of 18 to 45 by axis.", "Only its likeliest places were calculated, so a lower one may have been missed.", "The remaining notes are on the crystal's structure and ground state.", "The gap in r²SCAN is typically 20 to 30% too narrow, by our tests."], "caution": "Some of these results are doubtful; see the notes after them.", "structure": {"cell": {"a": 9.517, "c": 8.951}, "sites": [["In", "18f", 0.0331, 0.2492, 0.6442], ["W", "3a", 0, 0, 0], ["O", "18f", 0.0167, 0.1766, 0.8813], ["O", "18f", 0.0193, 0.2186, 0.3945]], "relaxed_in": "r²SCAN", "starting_structure": "a measured one from the Crystallography Open Database"}, "values": {"stable_charges": null, "transition_levels": null}, "ground_state": {"method": "r²SCAN", "program": "our DFT code", "energy_above_hull_meV_per_atom": 7, "magnetic_order": "none"}, "notes_on_the_results": {"notes": ["VASP then relaxed the perfect cell and four of the defect's structures in DD-RSH-CAM, on the same lattice. The perfect cell's atoms moved by up to 0.04 Å, which gained 0.14 eV, and the defect's structures were given the same moves beforehand. The valence-band top is the perfect cell's highest level, moved by r²SCAN's step from its k-point to the true top. The gap of 4.69 eV is DD-RSH-CAM's by our DFT code on r²SCAN's structure, plus the 0.11 eV by which relaxing widened it at the cell's k-point. These values leave out spin–orbit coupling, which hardly changes the ground state's gap. DD-RSH-CAM's share of exact exchange falls from 100% at short range to 21% at long range, which is the inverse of the crystal's electronic permittivity, and is half way between at 0.3 Å. Where a band edge is made of d levels whose shell isn't full, DD-RSH-CAM's gap can be far too wide: by 1 to 3 eV in the monoxides from MnO to NiO (Liu et al., 2020, J. Phys.: Condens. Matter 32, 015502). In our tests it is 0.7 eV too wide in TiO₂, whose shell is empty, and in LiCoO₂, whose cobalt has no moment, it is 6.5 eV where HSE06 gives 4.2.", "With r²SCAN, VASP also relaxed the states that are stable or nearly so in a larger supercell, of 152 atoms whose images lie 12.5 Å apart, and corrected them likewise. That changed their energies by +0.04 eV at +1 and −0.03 eV at 0. DD-RSH-CAM wasn't run in that cell, and its energies at those charges are given the same changes.", "Its levels in DD-RSH-CAM aren't settled, since not every run finished soundly.", "Counting from the valence-band top, the study from r²SCAN's energies, in HSE06's gap of 3.7 eV, has (+1/0) at 3.53 eV. That puts (+1/0) 0.17 eV below HSE06's conduction-band bottom. That study's energy at a charge of 0 isn't plain r²SCAN's, whose self-interaction tends to spread a carrier. The trapped electron's energy is taken from its orbital, as calculated in the same structure without that carrier.", "These further numbers aren't settled. By DD-RSH-CAM's own states, at +1, 0 and −1, (+1/0) lies 0.53 eV below the conduction-band bottom."]}, "run_times": {"this_property": ["Our DFT code, r²SCAN DFPT permittivity and Born charges with their ground state (19 atoms, 81 k-points, further k-points of its own for the field's response): 29 s on 16 vCPUs (AMD EPYC).", "Our DFT code, RPA@r²SCAN dielectric matrix at one q-point with its ground state (19 atoms, 4 k-points, 976 empty bands, 150 eV screening cutoff): 15 s on 16 vCPUs (AMD EPYC).", "Our DFT code, DD-RSH-CAM single point (19 atoms, 54 k-points): 64 s on 16 vCPUs (Intel Xeon).", "Our DFT code, DD-RSH-CAM's screened stand-in single point with band energies (19 atoms, 54 k-points, bands at 2 k-points): 90 s on 16 vCPUs (AMD EPYC).", "Our DFT code, r²SCAN single point (19 atoms, 54 k-points): 5 s on 4 vCPUs (Intel Xeon 6975P-C).", "Our DFT code, HSE06 single point with band energies (19 atoms, 54 k-points, bands at 2 k-points): 58 s on 16 vCPUs (AMD EPYC).", "Our DFT code, r²SCAN single point with band energies (19 atoms, 100 k-points, bands at 4 k-points): 14 s on 4 vCPUs (Intel Xeon Platinum 8488C).", "Our DFT code, r²SCAN DFPT Γ-point phonons, permittivity and Born charges with their ground state (19 atoms, 81 k-points, further k-points of its own for the field's response): 52 s on 16 vCPUs (AMD EPYC).", "pydefect, finite-size charge corrections, 32 runs: 2 to 3 s each on 4 vCPUs, summing to 71 s.", "Its runs, timed or not, include those on the perfect crystal, and the semilocal search for the defect's structures."]}}